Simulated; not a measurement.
{"material": "amorphous SiO₂/largely crystalline HfO₂ with an oxide layer of Sc, at 10.9×10¹⁴ cations/cm²", "family": "thinner and thicker dipole layers between amorphous silica and largely crystalline hafnia", "design": {"dopant": "Sc", "codopant": null, "share": 50, "cations": 12}, "added_cations_1e14_per_cm2": {"Sc": 10.88}, "method": "Learned potentials made this structure. NEP89 quenched the two films, and PET-MAD relaxed them, and then, with every mass set to 25 u, melted the middle of the stack at 5000 K, held it at 3200 K for 4.5 ps, cooled it to 1400 K in 9 ps and then to 100 K, and relaxed it. r²SCAN at 500 eV (PAW, Γ point, dipole correction) then relaxed it for up to 12 steps, towards 0.12 eV/Å. Atoms tagged 0 stayed where the potentials put them, and those tagged 2 moved as one body. The undoped stacks' and crystalline oxides' values were calculated beforehand in the DFT code, with the same PAW files. A threshold shift is the vacuum step of a blank, which is the same stack with a layer of HfO₂, less this stack's. The blank's layer has as many cations as this one. What HSE06 adds to the blank is taken from a blank with eight. No cell was tested for whether bonds still join the silica to the hafnia.", "check_against_measurements": "At this dose the method failed its check. With La, Al and Y, mean shifts from the blank were 0.37 V off, where predicting no shift gives 0.29, though the three came out in the measured order. From the stack with no layer, which wasn't the check's zero, they were 0.20 V off. The measured values were interpolated or scaled from other doses, and the other elements and quantities are unchecked at this one. Measured with Sc alone, in other stacks: −0.05 V for a whole film of its oxide, with fixed charge taken out (Adachi et al., ECS Transactions 11(4), 157, 2007).", "limits": "There is no silicon channel, gate metal or fixed charge, and the layer was put at the interface by hand. The potentials have no explicit long-range electrostatics. PET-MAD's energies favour large dipoles more than r²SCAN's do, so it probably exaggerates differences between layers. The slab's free faces can set its gap. The melt's height is fixed by an assumed volume for each oxide, which the added thickness mostly repeats.", "note": "This is one small glass. Its step scatters from glass to glass by 0.6 to 1.2 V, depending on the layer, so only the mean of many is a prediction. A state's shares are as the DFT code divides it among the atoms, and another division would give other shares.", "zero_of_the_shifts": "The blank only adds HfO₂ to HfO₂, which should shift nothing, yet its vacuum step lies 0.41 ± 0.05 V from that of the stack with no layer, for an unknown cause. So the zero of these shifts is unsure by about that much, and those from the blank were mostly more negative than the measured ones. This layer's mean shift is negative from the blank and positive from the stack with no layer, so the calculation doesn't show which way it moves a threshold.", "threshold_shift_of_all_cells_V": {"mean": -0.152, "standard_error": 0.078, "cells": 127, "mean_from_the_stack_with_no_layer": 0.263}, "r2SCAN": {"vacuum_step_hafnia_less_silica_eV": -2.429, "slab_gap_eV": 3.301, "highest_filled_state_shares": {"Si": 0.04, "O": 0.93, "Hf": 0.0, "Sc": 0.02}, "lowest_empty_state_shares": {"Si": 0.0, "O": 0.39, "Hf": 0.61, "Sc": 0.0}, "threshold_shift_V": 0.703, "largest_force_left_eV_per_angstrom": 0.071, "dopants": {"Sc": {"effective_coordination_number": 5.3, "oxygen_bond_angstrom": 2.115, "share_of_its_oxygens_on_Si": 0.45, "share_of_its_oxygens_on_Hf": 0.53}}, "Si_O_Si_bridges": 40, "oxygens_on_one_Si": 16, "O_O_bonds": 0}, "structure_from_the_learned_potentials": {"cell_angstrom": [10.5, 10.5, 30.0], "elements": "Si Si O O O O Si Si O Si Si Si O O Si O O O O O Si Si Si O Si Si O O Si Si O Si O O O O O Si Si O O O O O O O O O O O Si O Si O O O Si O O O Si O O O O O O O O Si Si O O O O O O O O Hf Hf O Hf Hf O O Hf O O Hf Hf O O O Hf O O O O O O O Hf O O Hf Hf Hf Hf O O Hf Hf O O O Hf Hf O O O O O O Hf O O Hf Hf O O O O Hf O O Hf O O O Hf O Hf O O Sc Sc Sc O O Sc Sc O O O O Sc Sc O O Sc O Sc Sc O O O Sc O O O O Sc O", "tags": "010100010111011111010101011000001110111100011011101101011010000110011010122222112222222112211212121211111112222112212221112122121212211111221111111111111111111111111111111111", "positions_angstrom": [[0.085, 1.847, 6.419], [1.022, 8.114, 9.411], [5.733, 1.923, 9.082], [1.14, 1.98, 12.165], [9.48, 2.924, 5.788], [9.494, 8.159, 6.359], [8.336, 3.964, 6.415], [2.006, 8.72, 12.187], [6.788, 7.422, 6.129], [1.596, 1.111, 13.454], [6.851, 1.334, 10.118], [0.852, 6.669, 14.14], [6.843, 3.628, 5.84], [3.996, 5.956, 11.19], [4.571, 7.471, 11.259], [1.65, 10.014, 13.094], [6.059, 7.837, 11.719], [9.244, 9.442, 14.715], [8.656, 5.58, 6.31], [5.757, 4.969, 15.64], [0.212, 9.227, 6.71], [0.481, 3.416, 11.624], [4.4, 2.756, 8.687], [10.03, 3.907, 12.851], [8.275, 7.118, 6.791], [8.75, 7.1, 9.927], [1.38, 8.964, 10.737], [4.267, 8.167, 5.348], [3.259, 9.254, 6.098], [3.869, 7.798, 8.466], [1.657, 8.867, 5.987], [5.261, 3.991, 6.101], [5.652, 1.77, 13.955], [8.327, 5.854, 10.843], [3.946, 3.884, 12.745], [4.216, 2.88, 5.476], [3.609, 8.484, 12.117], [7.892, 10.172, 14.342], [7.075, 9.06, 11.458], [3.798, 3.471, 10.026], [1.594, 2.156, 5.87], [10.28, 0.24, 6.223], [2.362, 7.375, 8.894], [4.721, 8.04, 9.758], [3.034, 1.477, 14.173], [8.092, 7.309, 8.411], [8.308, 1.559, 9.444], [0.576, 1.3, 14.748], [6.846, 2.095, 11.564], [3.715, 9.208, 7.668], [7.014, 2.161, 13.166], [8.419, 8.469, 10.782], [5.203, 6.975, 6.027], [7.235, 7.293, 15.546], [8.313, 3.641, 7.995], [8.234, 1.242, 13.866], [6.008, 6.391, 14.809], [0.012, 2.103, 8.021], [10.368, 7.034, 9.697], [4.516, 6.73, 7.467], [3.172, 1.799, 6.147], [5.078, 5.465, 5.401], [3.427, 1.845, 7.758], [1.751, 4.405, 11.326], [10.085, 3.301, 10.238], [3.462, 0.288, 5.591], [4.916, 3.97, 7.714], [7.218, 9.63, 12.976], [6.573, 10.272, 10.485], [9.313, 2.744, 8.889], [3.392, 4.414, 11.331], [0.502, 9.185, 8.329], [0.595, 3.042, 16.833], [4.351, 4.292, 22.839], [1.875, 2.536, 24.597], [4.684, 6.041, 24.651], [9.933, 2.534, 24.652], [1.875, 6.039, 24.598], [4.662, 8.987, 17.333], [9.429, 5.918, 19.054], [3.241, 9.538, 23.124], [7.124, 9.54, 24.596], [5.829, 7.787, 24.226], [0.577, 4.284, 24.227], [4.351, 0.789, 22.84], [1.823, 7.789, 22.638], [0.576, 7.785, 24.226], [6.009, 3.042, 17.866], [2.684, 7.974, 19.047], [0.579, 0.784, 24.227], [8.492, 9.537, 23.124], [6.765, 10.237, 15.572], [5.332, 4.719, 19.676], [9.603, 0.786, 22.839], [4.512, 2.631, 19.163], [7.074, 7.785, 22.639], [0.6, 2.489, 19.926], [1.875, 9.537, 24.597], [9.929, 7.784, 19.695], [7.125, 6.04, 24.598], [8.506, 4.041, 18.932], [2.94, 9.573, 20.998], [7.099, 4.073, 20.508], [5.599, 0.693, 18.919], [8.266, 0.883, 18.822], [1.355, 7.878, 20.519], [1.693, 4.108, 20.54], [3.24, 6.041, 23.124], [5.826, 0.787, 24.226], [4.683, 9.538, 24.651], [7.121, 2.537, 24.596], [4.248, 9.569, 19.294], [9.236, 6.814, 16.014], [9.934, 6.035, 24.649], [1.824, 4.288, 22.641], [7.841, 6.313, 17.732], [8.49, 2.535, 23.125], [8.491, 6.036, 23.124], [4.681, 2.541, 24.652], [8.287, 9.598, 20.985], [3.048, 2.548, 21.026], [2.882, 4.127, 18.911], [9.601, 4.283, 22.84], [8.229, 2.456, 21.068], [3.241, 2.54, 23.124], [7.073, 0.787, 22.64], [0.532, 9.839, 20.196], [5.826, 4.289, 24.228], [9.467, 9.627, 18.805], [7.071, 4.289, 22.641], [7.918, 6.052, 20.787], [1.824, 0.79, 22.639], [9.602, 7.786, 22.837], [6.993, 8.021, 20.508], [3.086, 0.874, 18.97], [2.936, 6.051, 20.934], [7.013, 0.778, 20.505], [0.042, 5.871, 17.42], [4.352, 7.79, 22.838], [9.933, 9.535, 24.651], [1.774, 0.873, 20.506], [0.485, 5.681, 20.363], [3.882, 6.061, 19.131], [5.677, 9.548, 20.784], [0.118, 0.428, 17.583], [6.628, 1.227, 17.173], [6.436, 7.973, 17.303], [9.74, 2.288, 18.102], [7.497, 8.858, 18.694], [1.513, 5.324, 14.7], [4.569, 0.15, 15.052], [1.757, 4.776, 16.61], [1.023, 7.718, 15.423], [7.614, 3.575, 13.613], [4.619, 1.327, 16.451], [5.76, 2.454, 20.705], [3.186, 7.954, 16.268], [4.382, 3.33, 14.537], [3.07, 3.388, 16.044], [5.415, 7.435, 19.269], [8.344, 5.354, 12.761], [4.719, 7.4, 15.07], [9.36, 3.028, 14.803], [2.138, 1.651, 16.278], [1.444, 7.341, 12.81], [2.514, 9.951, 15.92], [6.597, 6.034, 13.384], [7.315, 4.343, 16.935], [3.214, 6.173, 17.232], [8.26, 2.412, 16.536], [9.718, 6.578, 13.975], [9.651, 8.535, 17.125], [0.356, 9.704, 15.844], [8.814, 4.807, 15.642]]}, "structure_after_r2SCAN": {"cell_angstrom": [10.5, 10.5, 30.0], "elements": "Si Si O O O O Si Si O Si Si Si O O Si O O O O O Si Si Si O Si Si O O Si Si O Si O O O O O Si Si O O O O O O O O O O O Si O Si O O O Si O O O Si O O O O O O O O Si Si O O O O O O O O Hf Hf O Hf Hf O O Hf O O Hf Hf O O O Hf O O O O O O O Hf O O Hf Hf Hf Hf O O Hf Hf O O O Hf Hf O O O O O O Hf O O Hf Hf O O O O Hf O O Hf O O O Hf O Hf O O Sc Sc Sc O O Sc Sc O O O O Sc Sc O O Sc O Sc Sc O O O Sc O O O O Sc O", "tags": "010100010111011111010101011000001110111100011011101101011010000110011010122222112222222112211212121211111112222112212221112122121212211111221111111111111111111111111111111111", "positions_angstrom": [[0.085, 1.847, 6.419], [1.038, 8.132, 9.394], [5.733, 1.923, 9.082], [1.174, 1.978, 12.008], [9.48, 2.924, 5.788], [9.494, 8.159, 6.359], [8.336, 3.964, 6.415], [2.083, 8.777, 12.049], [6.788, 7.422, 6.129], [1.598, 1.13, 13.308], [6.854, 1.292, 10.058], [0.849, 6.69, 13.813], [6.843, 3.628, 5.84], [3.996, 5.972, 11.167], [4.607, 7.466, 11.219], [1.679, 10.019, 13.012], [6.111, 7.793, 11.638], [9.167, 9.246, 14.446], [8.656, 5.58, 6.31], [5.637, 5.039, 15.401], [0.212, 9.227, 6.71], [0.517, 3.438, 11.535], [4.4, 2.756, 8.687], [10.071, 3.894, 12.771], [8.275, 7.118, 6.791], [8.781, 7.091, 9.898], [1.451, 9.093, 10.628], [4.267, 8.167, 5.348], [3.259, 9.254, 6.098], [3.869, 7.798, 8.466], [1.657, 8.867, 5.987], [5.261, 3.991, 6.101], [5.69, 1.752, 13.972], [8.339, 5.807, 10.739], [3.949, 3.886, 12.717], [4.216, 2.88, 5.476], [3.684, 8.55, 12.052], [7.853, 10.098, 14.163], [7.072, 9.043, 11.33], [3.806, 3.466, 10.026], [1.594, 2.156, 5.87], [10.28, 0.24, 6.223], [2.362, 7.375, 8.894], [4.745, 8.05, 9.731], [3.001, 1.52, 14.054], [8.092, 7.309, 8.411], [8.328, 1.556, 9.452], [0.514, 1.287, 14.546], [6.79, 1.977, 11.532], [3.715, 9.208, 7.668], [7.017, 2.1, 13.111], [8.464, 8.45, 10.777], [5.203, 6.975, 6.027], [7.157, 7.343, 15.054], [8.313, 3.641, 7.995], [8.24, 1.164, 13.794], [5.889, 6.386, 14.456], [0.012, 2.103, 8.021], [10.403, 7.048, 9.721], [4.516, 6.73, 7.467], [3.172, 1.799, 6.147], [5.078, 5.465, 5.401], [3.427, 1.845, 7.758], [1.768, 4.445, 11.285], [10.093, 3.352, 10.192], [3.462, 0.288, 5.591], [4.916, 3.97, 7.714], [7.088, 9.687, 12.823], [6.593, 10.208, 10.309], [9.313, 2.744, 8.889], [3.409, 4.428, 11.306], [0.502, 9.185, 8.329], [0.384, 3.185, 16.432], [4.2, 4.468, 22.361], [1.723, 2.713, 24.119], [4.532, 6.218, 24.173], [9.782, 2.711, 24.174], [1.723, 6.215, 24.12], [4.554, 9.202, 16.801], [9.3, 6.117, 18.608], [3.089, 9.715, 22.646], [6.972, 9.716, 24.118], [5.677, 7.964, 23.748], [0.425, 4.46, 23.748], [4.199, 0.966, 22.362], [1.672, 7.966, 22.16], [0.424, 7.962, 23.747], [6.013, 3.197, 17.533], [2.528, 8.143, 18.576], [0.428, 0.961, 23.749], [8.34, 9.714, 22.646], [6.782, 10.12, 15.461], [5.214, 4.933, 19.168], [9.452, 0.962, 22.361], [4.364, 2.782, 18.579], [6.922, 7.961, 22.16], [0.447, 2.667, 19.511], [1.723, 9.713, 24.119], [9.746, 7.95, 19.347], [6.974, 6.217, 24.12], [8.422, 4.237, 18.513], [2.864, 9.809, 20.502], [6.934, 4.233, 20.018], [5.433, 0.824, 18.504], [8.115, 1.042, 18.407], [1.205, 7.994, 20.06], [1.548, 4.27, 20.093], [3.088, 6.217, 22.646], [5.674, 0.964, 23.748], [4.531, 9.714, 24.173], [6.97, 2.713, 24.118], [4.155, 9.68, 18.84], [9.173, 7.015, 15.582], [9.782, 6.212, 24.171], [1.672, 4.464, 22.163], [7.757, 6.541, 17.3], [8.339, 2.711, 22.647], [8.339, 6.212, 22.646], [4.529, 2.718, 24.174], [8.146, 9.781, 20.522], [2.895, 2.695, 20.552], [2.719, 4.33, 18.492], [9.45, 4.46, 22.362], [8.064, 2.623, 20.593], [3.089, 2.716, 22.646], [6.922, 0.964, 22.162], [0.412, 9.971, 19.831], [5.674, 4.466, 23.749], [9.348, 9.794, 18.445], [6.919, 4.466, 22.163], [7.758, 6.214, 20.339], [1.672, 0.966, 22.161], [9.45, 7.963, 22.359], [6.87, 8.183, 20.008], [2.868, 1.093, 18.391], [2.815, 6.245, 20.5], [6.824, 0.949, 20.062], [-0.032, 6.041, 17.032], [4.2, 7.966, 22.359], [9.782, 9.712, 24.173], [1.646, 1.032, 20.006], [0.384, 5.878, 19.918], [3.767, 6.24, 18.704], [5.555, 9.695, 20.356], [0.066, 0.616, 17.286], [6.616, 1.392, 16.809], [6.377, 8.28, 16.696], [9.586, 2.467, 17.795], [7.378, 9.032, 18.236], [1.51, 5.368, 14.414], [4.419, 0.163, 14.982], [1.649, 4.865, 16.323], [0.988, 7.797, 15.066], [7.635, 3.515, 13.484], [4.557, 1.504, 16.243], [5.576, 2.639, 20.198], [3.055, 8.005, 15.87], [4.333, 3.278, 14.504], [2.972, 3.393, 16.013], [5.224, 7.696, 18.815], [8.296, 5.29, 12.63], [4.652, 7.446, 14.734], [9.443, 3.098, 14.63], [1.98, 1.662, 16.229], [1.524, 7.348, 12.531], [2.389, 10.048, 15.732], [6.442, 5.858, 13.08], [7.279, 4.531, 16.549], [3.118, 6.29, 16.826], [8.19, 2.579, 16.226], [9.732, 6.63, 13.598], [9.646, 8.677, 16.822], [0.317, 9.79, 15.522], [8.765, 4.987, 15.266]]}, "run_times": ["melt and quench of 2 cells with the learned potential PET-MAD, 64 runs (174 atoms): 2,165 to 7,647 s each on 4 vCPUs (AMD EPYC, Intel Xeon).", "r²SCAN relaxation, 128 runs (174 atoms): 92 to 1,336 s each on 16 vCPUs (AMD EPYC, Intel Xeon).", "HSE06 single point, 4 runs (174 atoms): 486 to 856 s each on 16 vCPUs (AMD EPYC, Intel Xeon)."]}